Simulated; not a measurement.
{"formula": "Tl2Cu2Hf3Se8", "space_group": "C2/m", "property": "surface energy and band edges", "of": {"face": "(0 0 1)", "termination": "Se, with Hf at 0.51 Å and Se at 0.85 Å beneath it as cut"}, "method": {"name": "r²SCAN+rVV10 on a slab, with HSE06 for the band edges that are marked so", "program": "dft", "known_error": "In our tests on ten faces, ionisation energies were on average 0.4 eV off in HSE06 and 0.8 in r²SCAN, and up to 1.1 and 1.7 too low (MgO), and seven faces' affinities 0.3 and 0.4 eV off on average, and up to 0.9 and 1.2; the surface energy is untested."}, "notes": ["The cut breaks 7.3 Hf–Se (2.68 Å) bonds per nm², for the two new faces together.", "The slab is bare and stoichiometric. A learned potential (PET-OMat) chose its cut and starting positions, from which r²SCAN+rVV10 relaxed it, with its middle held. A reconstruction may have been missed.", "The remaining notes are on the crystal's structure and ground state.", "r²SCAN+rVV10 puts Cu's and Ag's filled d levels too high, so such a compound's gap is typically 0.6 to 1.1 eV too narrow, and can close."], "caution": "Some of these results are doubtful; see the notes after them.", "values": {"surface_energy_J_per_m2": 0.6, "ionisation_energy_eV": 5.38, "electron_affinity_eV": 4.59, "ionisation_energy_hse06_eV": 5.69, "electron_affinity_hse06_eV": 4.4, "gap_at_face_eV": 0.79, "tensile_surface_stress_averaged_over_directions_N_per_m": 0.8, "outer_atoms_move_out_from_slab_middle_A": {"Se": 0.27}}, "structure": {"cell": {"a": 14.462, "b": 3.8, "c": 14.325, "beta": 113.88}, "sites": [["Tl", "4i", 0.1676, 0, 0.8009], ["Cu", "4i", 0.4586, 0, 0.8025], ["Hf", "2a", 0, 0, 0], ["Hf", "4i", 0.1562, 0, 0.3802], ["Se", "4i", 0.1448, 0, 0.1901], ["Se", "4i", 0.2003, 0, 0.5807], ["Se", "4i", 0.3906, 0, 0.041], ["Se", "4i", 0.4814, 0, 0.6452]], "relaxed_in": "r²SCAN+rVV10", "starting_structure": "a calculated one from the Materials Project", "slab": {"atoms": 30, "thickness_A": 26.2, "surface_cell": {"a": 3.8, "b": 7.48, "gamma": 104.7}}}, "ground_state": {"method": "r²SCAN+rVV10", "program": "dft", "energy_above_hull_meV_per_atom": 0, "magnetic_order": "none"}, "notes_on_the_results": {"notes": ["The surface stress isn't converged with thickness: a thinner slab gives 0.5 N/m.", "The values leave out spin–orbit coupling, which takes the crystal's gap from 0.79 to 0.75 eV, and can move both band edges."]}, "run_times": {"this_property": ["The learned potential PET-OMat, first guess at the structure, which DFT may not use (15 atoms): 8 s on 4 vCPUs (AMD EPYC).", "The learned potential PET-OMat, screening and relaxations of candidate slabs, 3 runs (at most 128 atoms): from 32 s (1 face) to 3.6 min (14 faces) on 16 vCPUs, summing to 5.5 min.", "r²SCAN+rVV10 relaxation in a fixed cell, 2 runs (30 atoms, 12 k-points, cell with vacuum): 3.5 min (9 steps) and 8.8 min (7 steps) on 4 vCPUs.", "r²SCAN+rVV10 relaxation in a fixed cell, 6 runs (cell with vacuum): from 14 s (15 atoms, 18 k-points, 5 steps) to 68 s (45 atoms, 12 k-points, 4 steps) on 16 vCPUs, summing to 5.2 min.", "r²SCAN+rVV10 single point, 4 runs: from 19 s (15 atoms, 15 k-points, cell with vacuum) to 2.7 min (30 atoms, 24 k-points, cell with vacuum) on 4 vCPUs, summing to 7.0 min.", "r²SCAN+rVV10 single point, 11 runs: from 13 s (15 atoms, 32 k-points, cell with vacuum) to 75 s (45 atoms, 16 k-points, cell with vacuum) on 16 vCPUs, summing to 6.4 min.", "r²SCAN+rVV10 single point with band energies, 4 runs (cell with vacuum): from 61 s (30 atoms, 32 k-points, bands at 32 k-points) to 2.1 min (45 atoms, 24 k-points, bands at 24 k-points) on 16 vCPUs (AMD EPYC), summing to 6.4 min.", "r²SCAN+rVV10 single point with band energies, 2 runs (15 atoms, bands at 1 k-point): 20 s (48 k-points) and 23 s (64 k-points) on 4 vCPUs (AMD EPYC).", "HSE06 single point with band energies (15 atoms, 48 k-points, bands at 5 k-points): 80 s on 16 vCPUs (AMD EPYC).", "HSE06 single point, 4 runs (cell with vacuum): from 31 s (15 atoms, 15 k-points) to 2.6 min (30 atoms, 10 k-points) on 16 vCPUs (AMD EPYC), summing to 8.0 min.", "Together these used 10 vCPU-hours.", "These runs were for 4 cuts of its faces together."]}}